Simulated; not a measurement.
{"formula": "MnPd8Zn2", "space_group": "Immm", "property": "orbital make-up of the electronic states", "method": {"name": "r²SCAN, with Löwdin's projections of the states", "program": "our DFT code", "known_error": "In our tests on 61 crystals, our DFT code and VASP agreed within 0.05 eV on a centre and 1 point on a share nine times in ten, but another choice of orbitals often changes a share by 10 to 60% of itself, and typically moves a centre by 0.1 eV, or by 0.3 for an early metal's d and 0.7 for a metal's p."}, "notes": ["Our DFT code projects the states on free atoms' orbitals, made orthogonal by Löwdin's method, and our own script averages over energy, so counts and shares are approximate.", "A shell's centre is the mean energy of the middle 80% of its filled states, over all its element's atoms, and its marks are the means around their 10% and 90% points. Its count includes its share of the bonds, so a formally empty shell has one too.", "In our tests against measurement (in arXiv:1505.05245 and arXiv:2007.11150), r²SCAN put the d states of Zn and Cd 1.6 to 3.2 eV too high.", "Energies are from the Fermi level, and states are counted down to −12 eV, or −17 for Zn 3d. A shell may have gaps between its marks, so its centre is a mean and needn't be a level. Weight in a distant band can pull a mark far out, and the centre too.", "Densities of states are of both spins, and are converged to about 5%, except beside narrow peaks and in dips. Those at the Fermi level are averaged over about 0.1 eV, so beside a steep edge they take in its tail.", "The rest of the states lies in shells that aren't named, such as most elements' outer s, or in no orbital, as between the atoms. Most metals' empty p shells aren't projected on, so their neighbours' counts and shares take in part of that weight.", "The remaining notes are on the crystal's structure and ground state.", "r²SCAN can give a metal moments that are too large, or that the real one lacks, and can choose the wrong order."], "values": {"filled_shells": {"Mn 3d": {"electrons_per_atom": 5.4, "centre_eV": -2.92, "lower_mark_eV": -4.5, "upper_mark_eV": -1.0}, "Pd 4d": {"electrons_per_atom": 9.5, "centre_eV": -2.45, "lower_mark_eV": -4.4, "upper_mark_eV": -0.7}, "Zn 3d": {"electrons_per_atom": 10.0, "centre_eV": -6.9, "lower_mark_eV": -7.0, "upper_mark_eV": -6.2}}, "states_at_the_fermi_level_per_eV_per_atom": 0.51, "mean_states_per_eV_per_atom_in_ranges_from_the_fermi_level": {"−1.5 to 0 eV": 1.5, "−0.3 to 0 eV": 0.85, "0 to 0.3 eV": 0.4, "0 to 1.5 eV": 0.3}, "shares_at_the_fermi_level_percent": {"Pd 4d": 76, "Mn 3d": 3, "the rest": 21}, "states_at_the_fermi_level_per_eV_per_atom_of_its_element": {"Mn 3d": 0.14, "Pd 4d": 0.54, "Zn 3d": 0.007}}, "structure": {"cell": {"a": 4.061, "b": 6.847, "c": 11.873}, "sites": [["Mn", "2a", 0, 0, 0], ["Pd", "4h", 0, 0.1967, 0.5], ["Pd", "4j", 0.5, 0, 0.1482], ["Pd", "8l", 0, 0.2792, 0.1591], ["Zn", "4i", 0, 0, 0.3066]], "relaxed_in": "r²SCAN", "starting_structure": "a calculated one from the Alexandria database"}, "ground_state": {"method": "r²SCAN", "program": "our DFT code", "energy_above_hull_meV_per_atom": 73, "magnetic_order": "ferromagnetic"}, "notes_on_the_results": {"notes": ["Within 1.5 eV of the Fermi level the density of states, per eV and atom and averaged over about 0.1 eV, is highest (2.03) at −1.35 eV. Within 1.5 eV of the Fermi level it is lowest (0.26) at +1.40 eV."]}, "run_times": {"this_property": ["Our DFT code, r²SCAN single point with density of states (11 atoms, 9×9×9 k-mesh, 17×17×17 k-mesh for the density of states, spin-polarised): 5.6 min on 16 vCPUs (Intel Xeon)."]}}